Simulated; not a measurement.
{"formula": "CsPuSnTe3", "space_group": "P2_1/m", "property": "effective masses", "method": {"name": "r²SCAN+rVV10 without spin–orbit coupling or phonons, as the bare bands' conductivity masses, averaged over each edge's carriers at 300 K", "program": "The DFT code and BoltzTraP2 26.3.1", "known_error": "We have no test on magnets or on bands as narrow as its electrons', whose masses depend strongly on the functional, and whose real carriers often hop as small polarons."}, "notes": ["A carrier's mass is the harmonic mean over directions.", "The distance to the next band is the least at one k-point, among the states within 0.1 eV of the edge.", "A density-of-states mass is that of one band with both spins which would hold as many carriers.", "The moments are held in their order, which a real crystal may have lost at 300 K. Another order, even of nearly the same energy, can halve or double a heavy mass.", "Values are capped at 50 mₑ. A heavier mass is only rough, and the interpolation's noise can make it far too light.", "In reality an actinide's 5f bands are much changed by spin–orbit coupling and by correlation, which are left out, so the figures for any edge that is made of them are only a rough guide.", "Coordinates of k are in the reciprocal axes of the conventional cell.", "The remaining notes are on the crystal's structure and ground state.", "A partly filled 5f shell has several states in r²SCAN, and a calculation can end in one that is up to 0.1 eV per atom above the lowest, with another gap and another ranking of the magnetic orders.", "The ground state's two gaps alone don't show whether spin–orbit coupling has inverted the bands.", "With moments on an open 5f shell, the gap in r²SCAN+rVV10 was typically one to two thirds of HSE06's in our tests, both without spin–orbit coupling, which may narrow them.", "With spin–orbit coupling a gap in r²SCAN+rVV10 is usually too narrow, unless the bands are inverted, so it needn't be nearer the real one than the gap without.", "r²SCAN+rVV10 can choose the wrong magnetic order, or give one to a crystal that really has none."], "caution": "Some of these results are doubtful; see the notes after them.", "values": {"electron_mass_mₑ": 23, "electron_masses_by_direction_mₑ": {"along b": 8.2, "at 5° from the normal to the ab plane": "over 50", "at 5° from a": "over 50"}, "electron_density_of_states_mass_mₑ": 12, "effective_density_of_conduction_states_at_300_K_per_cm3": 1e+21, "conduction_bottom_at": "near k = (0, 0.44, 0)", "distance_to_the_next_conduction_band_of_its_spin_eV": 0.0, "distance_to_the_conduction_bottom_of_the_other_spin_eV": 0.32, "hole_mass_mₑ": 2.3, "hole_masses_by_direction_mₑ": {"along b": 1.4, "at 2° from the normal to the ab plane": 2.0, "at 2° from a": 11}, "hole_density_of_states_mass_mₑ": 2.1, "effective_density_of_valence_states_at_300_K_per_cm3": 7.8e+19, "valence_top_at": "near k = (0, 0.05, 0)", "distance_to_the_next_valence_band_of_its_spin_eV": 0.02, "distance_to_the_valence_top_of_the_other_spin_eV": 0.26}, "structure": {"cell": {"a": 9.731, "b": 4.464, "c": 12.211, "beta": 111.01}, "sites": [["Cs", "2e", 0.2233, 0.25, 0.2726], ["Pu", "2e", 0.6304, 0.25, 0.1594], ["Sn", "2e", 0.1285, 0.25, 0.5538], ["Te", "2e", 0.1239, 0.25, 0.7847], ["Te", "2e", 0.6094, 0.25, 0.8974], ["Te", "2e", 0.6595, 0.25, 0.4283]], "relaxed_in": "r²SCAN+rVV10", "starting_structure": "a calculated one from the Alexandria database"}, "ground_state": {"method": "r²SCAN+rVV10", "program": "dft", "energy_above_hull_meV_per_atom": 11, "magnetic_order": "ferromagnetic", "kind_of_order_is_decided_in_this_method": false}, "notes_on_the_results": {"notes": ["Spin–orbit coupling, which is left out, takes much of r²SCAN+rVV10's gap, so the real masses may be far from these, and even several times lighter.", "Electrons, whose edge lies at a point near k = (0, 0.44, 0): 8.16 mₑ along b, 170 at 5° from the normal to the ab plane and 560 at 5° from a, with a harmonic mean of 23.0. Their density-of-states mass, that of one band with both spins which would hold as many carriers as all their valleys do, is 11.8 mₑ. At the edge's own wavevector, the next band of its spin lies 0.01 eV higher. Among the states within 0.1 eV of the edge, that vertical distance falls to zero. The other spin's edge lies about 0.32 eV higher.", "HSE06 puts the conduction bottom at Γ, so the electrons' masses may differ from these.", "The gap of these bands, 0.58 eV, is well under HSE06's, 1.31, so their edges may be other states than the real ones, or have other shapes.", "The remaining notes are on the crystal's structure and ground state.", "The ground state's moments on plutonium are the spins alone, without the orbital moments that spin–orbit coupling brings. The real moments on plutonium, and their order, may be quite different, or they may vanish.", "The magnetic order is undecided, since the states that were compared may fill their orbitals differently."]}, "run_times": {"this_property": ["r²SCAN+rVV10 single point with band energies, 6 runs (12 atoms, 72 k-points, spin-polarised): from 1.7 min (bands at 1 k-point) to 6.3 min (bands at 237 k-points) on 16 vCPUs (Intel Xeon), summing to 25 min.", "BoltzTraP2, band interpolation and Boltzmann transport (12 atoms, 14 bands, 496 irreducible k-points): 6 s on 4 vCPUs (AMD EPYC).", "Together these used 6.7 vCPU-hours."]}}